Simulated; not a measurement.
{"formula": "YCuTe2", "space_group": "P3m1", "property": "Raman spectrum", "method": {"name": "harmonic modes at Γ, from force constants by displacements in r²SCAN+rVV10, and Born charges and Raman tensors by perturbation theory in r²SCAN, with Placzek's formula for a powder's areas at 532 nm and 300 K, off resonance", "program": "The DFT code, with our own scripts for the modes, their symmetries and their areas", "known_error": "In our tests on 40 insulators, half of 110 measured Raman lines were met within 1.4%, and nine in ten within 7%; the line of largest area was the one that is measured strongest in 8 of 10 crystals (whose spectra we took from memory), and no efficiency was set against a measured one."}, "notes": ["Strongest means of largest area. Widths aren't calculated, and a narrow line may stand taller.", "Only a few kinds of bond are examined in naming a mode's motion, so it may also stretch others.", "Copper's filled 3d levels lie too high in r²SCAN, which often makes the gap far too narrow, so the electrons' response may be several times too large.", "Stability away from Γ wasn't calculated.", "The values leave out spin–orbit coupling.", "The remaining notes are on the crystal's structure and ground state.", "r²SCAN+rVV10 puts Cu's and Ag's filled d levels too high, so such a compound's gap is typically 0.6 to 1.1 eV too narrow, and can close.", "With spin–orbit coupling a gap in r²SCAN+rVV10 is usually too narrow, so it needn't be nearer the real one than the gap without."], "caution": "Some of these results are doubtful; see the notes after them.", "structure": {"cell": {"a": 4.323, "c": 6.856}, "sites": [["Y", "1a", 0, 0, 0], ["Cu", "1b", "1/3", "2/3", 0.3732], ["Te", "1b", "1/3", "2/3", 0.7523], ["Te", "1c", "2/3", "1/3", 0.2771]], "relaxed_in": "r²SCAN+rVV10", "starting_structure": "a calculated one from the Open Quantum Materials Database"}, "values": {"lines_allowed_by_symmetry": 6, "strongest_line_cm-1": 111, "strongest_line_percent_of_area": 31, "strongest_line_efficiency_1e-9_per_cm_per_sr": 3200, "total_efficiency_1e-9_per_cm_per_sr": 10000, "lines": [{"frequency_cm-1": 70, "symmetry": "E", "area_percent_of_strongest": 56, "kinetic_energy_and_motion": "Te 59%, Cu 30%"}, {"frequency_cm-1": 111, "symmetry": "A1", "area_percent_of_strongest": 100, "kinetic_energy_and_motion": "Te 57%, Cu 43%"}, {"frequency_cm-1": 134, "symmetry": "E", "area_percent_of_strongest": 20, "kinetic_energy_and_motion": "Y 64%, Te 33%"}, {"frequency_cm-1": 155, "symmetry": "A1", "area_percent_of_strongest": 69, "kinetic_energy_and_motion": "Te 44%, Cu 41%; stretches Cu–Te"}, {"frequency_cm-1": 165, "symmetry": "E", "area_percent_of_strongest": 55, "kinetic_energy_and_motion": "Cu 51%, Te 45%; stretches Cu–Te"}, {"frequency_cm-1": 188, "symmetry": "A1", "area_percent_of_strongest": 19, "kinetic_energy_and_motion": "Y 63%, Te 36%"}], "optical_modes_by_where_symmetry_allows_them": {"Raman and infrared": "3A1 + 3E"}, "mean_electronic_permittivity": 10.79}, "ground_state": {"method": "r²SCAN+rVV10", "program": "dft", "energy_above_hull_meV_per_atom": 29, "magnetic_order": "none"}, "notes_on_the_results": {"notes": ["The line at 155 cm⁻¹ is 69% as strong as the strongest, so the calculation's error could make them change places.", "In the vibration at 111 cm⁻¹, with the largest move of an atom taken as 0.1 Å, the first-order changes of length include −0.05 to +0.07 Å for Cu–Te (2.58 to 2.60 Å long) and +0.01 to +0.05 Å for Y–Te (3.02 to 3.14 Å long, and changing most at 3.14).", "For the three strongest lines, the sites with at least 15% of the kinetic energy are: Te2 (51%) and Cu (43%) in the A1 line at 111 cm⁻¹; Cu (41%), Te1 (28%) and Te2 (16%) in the A1 line at 155 cm⁻¹; Te1 (36%), Cu (30%) and Te2 (23%) in the E line at 70 cm⁻¹. An element's sites are numbered in the structure's order.", "With a least direct gap of only 1.61 eV in r²SCAN+rVV10, the Raman strengths are rough, and in our test a gap of 1.2 eV gave ZnO the wrong strongest line. They grow fast as a gap narrows, so any error in the gap shows in them, and a laser of 2.33 eV that is near the real gap, or above it, gives other strengths, by resonance.", "Polar modes are given at their transverse frequencies, with only the Raman area that is scattered within about 15 cm⁻¹ of those. Their longitudinal and oblique waves scatter at other frequencies, up to 205 cm⁻¹, and are left out of the lines, the total and the shares.", "The remaining notes are on the crystal's structure and ground state.", "Another structure of this formula, one from the Materials Project in space group P2/m, lies 7 meV per atom below the crystal."]}, "run_times": {"this_property": ["r²SCAN+rVV10 finite-difference Γ-point phonons with their ground state (4 atoms, 196 k-points): 17 s on 16 vCPUs (AMD EPYC).", "r²SCAN DFPT permittivity and Born charges with their ground state (4 atoms, 196 k-points, 700-point k-mesh for the density and further k-points of its own for the field's response): 65 s on 4 vCPUs (AMD EPYC).", "r²SCAN DFPT Raman tensors and χ⁽²⁾ with their ground state (4 atoms, 144 k-points, 1,152-point k-mesh for the density and further k-points of its own for the field's response): 90 s on 16 vCPUs (AMD EPYC).", "Together these used 33 vCPU-minutes."]}}